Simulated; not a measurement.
{"subject": "Diffusion of Ta along the coincidence interface of Ru(0001) with O-terminated α-quartz SiO2(0001)", "series": ["Solutes and the host's own atoms diffusing along the coincidence interface of Ru(0001) with O-terminated α-quartz SiO2(0001), in which the moving element changes", "Diffusion of Ta along interfaces of Ru (hcp), in which the liner or cap changes"], "method": "Plane-wave PAW r²SCAN, at a cutoff of 540 eV, with no spin–orbit coupling, zero-point energy, tunnelling or entropy. The periodic cell has 159 sites and one defect, 9.8 Å from its images. Its size is fixed, as are the atoms at its second interface, 14.3 Å away through the Ru and 11.1 Å on the other side. The perfect crystal's cell has 96 sites, and meshes that are about as dense. A learned potential proposed the defect's forms and the hops between them, some of several atoms at once, from 4.5 Å into the Ru, where heights are negative, to 1.0 Å beyond the interface. The guest wasn't tried on the sites of the SiO2 or inside that, where it may lie lower. An optimiser of ours then relaxed on r²SCAN's forces the forms that might be lowest, and the forms and saddles of the lowest routes, aiming at 0.03 eV/Å, on 6 k-points and with a Gaussian smearing of 0.25 eV. Those runs had no spin. It passed by those of the host's hops that the potential, corrected by the case's DFT results, put about 0.3 eV or more under their route's top. For some lesser hop it found only a path that stays under the route's top, and no saddle. Hops in which atoms pass from site to site in a ring round the cell were left out. Each relaxed hop was traced from end to end, in steps that move no atom by more than about 1 Å, so a short one may have no points but its ends and its top. No frequencies were calculated. Each energy is a single point on 31 k-points, with a search for lower electronic states, extrapolated from a smearing of 0.15 eV. There the program solves a few k-points and interpolates to the rest, and the search's trials take a coarser mesh. The other methods are such single points on r²SCAN's deciding structures, on 31 k-points, scaled to their own volume of Ru: PBEsol (510 eV, lengths × 0.9954) and RPBE (510 eV, lengths × 1.0116). Lengths, charges and moments are r²SCAN's. A route is a chain of hops that carries Ta on without end, at least partly along the named direction, and its migration barrier is its highest point over that defect's lowest form. A guest and its vacancy or extra atom travel together, within about half the cell's width, so routes on which they part are left out. Each activation energy counts from the lowest state in its own cell, so where the interface binds the mover it can have a higher one than the crystal and still carry more. An activation energy adds the cost of forming that defect from the lowest state of Ta in the same cell, with the host's atoms taken from or given to the perfect crystal.", "known_errors": "In random cases without a gap, a second search, twice as hard and on another potential, changed the easiest direction's value by 0.03 eV on average (2% of the mean value), and by over 0.1 eV in 4 of 32, and the other direction's by 0.02 eV on average (1% of the mean value), and by over 0.1 eV in 3 of 32. In tests, mostly of metals' grain boundaries, a new search in a cell of about twice the area changed the easiest direction's value by 0.15 eV on average (8% of the mean value), and by over 0.1 eV in 7 of 12, and the other direction's by 0.13 eV on average (6% of the mean value), and by over 0.1 eV in 3 of 11. One ordered boundary or interface at 0 K isn't a real one, which is more disordered and has many routes.", "lab_check": "This sort missed its lab check, of activation energies along wires' interfaces. Differences between liners or caps were off by 0.39 eV, or 128% of their measured size. Real liners and caps are often amorphous, and ours are crystals.", "clean_interface": {"method": "r²SCAN", "surface_cells_of_wire_and_partner": [13, 4], "angle_between_their_shortest_lattice_vectors_deg": 13.9, "wire_strain_percent": 0, "partner_principal_strains_percent": [-0.9, -0.9], "wire_thickness_A": 14.3, "partner_thickness_A": 11.2, "wire_atoms_in_a_full_layer": 13, "wire_atoms_added_at_the_interface": 0, "wires_outer_layers": [{"atoms": 13, "spacing_from_the_partners_first_layer_A": 1.63}], "pairs_across_the_interface": {"Ru-O": {"shortest_A": 1.97, "within_2.54_A": {"pairs_per_nm2": 19.4, "mean_A": 2.16}}, "Ru-Si": {"shortest_A": 2.73, "within_3.08_A": {"pairs_per_nm2": 4.9, "mean_A": 2.97}}}, "work_of_parting_one_layer_within_the_wire_J_m2": 5.56, "found_by": "learned potentials' searches over translations and the number of the wire's atoms, with the lowest forms relaxed in r²SCAN. The orientation and termination were chosen, and the interface was kept sharp."}, "doubts": ["Some of these results are doubtful; see the notes after them."], "in_the_perfect_crystal": [{"defect": "Ta on a site", "searched": {"PET-MAD": {"starts": 5, "forms": 1}, "r²SCAN": {"forms": 1}}, "forms": [{"form": "A", "Ta": {"neighbours_A": {"Ru": [2.68, 2.68, 2.68, 2.68, 2.68, 2.68, 2.74, 2.74, 2.74, 2.74, 2.74, 2.74]}, "next_atom_beyond_those_A": 3.78, "Voronoi_volume_A3": 14.0, "from_the_nearest_Ru_site_A": 0.0, "Bader_charge_e": 1.4}, "over_the_lowest_form_eV": {"r²SCAN": 0.0}}], "lowest_form_over_the_lowest_state_of_Ta_here_eV": {"r²SCAN": 0.0, "PBEsol": 0.0, "RPBE": 0.0}}, {"defect": "Ta in place of Ru, with one Ru vacancy", "searched": {"PET-MAD": {"starts": 40, "forms": 14, "paths": 50}, "r²SCAN": {"forms": 7, "paths": 3, "further_tops_looked_at": 2}}, "forms": [{"form": "A", "Ta": {"neighbours_A": {"Ru": [2.63, 2.63, 2.66, 2.66, 2.73, 2.74, 2.74, 2.75, 2.75, 2.79, 2.79]}, "next_atom_beyond_those_A": 3.68, "Voronoi_volume_A3": 15.4, "from_the_nearest_Ru_site_A": 0.13, "Bader_charge_e": 1.39}, "emptiest_Ru_site_before_it_was_emptied": {"neighbours_A": {"Ru": [2.64, 2.64, 2.64, 2.64, 2.64, 2.64, 2.7, 2.7, 2.7, 2.7, 2.7, 2.7]}, "next_atom_beyond_those_A": 3.78, "Voronoi_volume_A3": 13.5}, "nearest_atom_to_that_site_now_A": 2.51, "Ta_to_that_A": 2.51, "over_the_lowest_form_eV": {"r²SCAN": 0.0}}, {"form": "B", "Ta": {"neighbours_A": {"Ru": [2.67, 2.67, 2.68, 2.69, 2.69, 2.71, 2.71, 2.73, 2.73, 2.74, 2.75, 2.75]}, "next_atom_beyond_those_A": 3.75, "Voronoi_volume_A3": 14.1, "from_the_nearest_Ru_site_A": 0.03, "Bader_charge_e": 1.41}, "emptiest_Ru_site_before_it_was_emptied": {"neighbours_A": {"Ru": [2.64, 2.64, 2.64, 2.64, 2.64, 2.64, 2.7, 2.7, 2.7, 2.7, 2.7, 2.7]}, "next_atom_beyond_those_A": 3.78, "Voronoi_volume_A3": 13.5}, "nearest_atom_to_that_site_now_A": 2.56, "Ta_to_that_A": 5.02, "over_the_lowest_form_eV": {"r²SCAN": 0.03}}, {"form": "C", "Ta": {"neighbours_A": {"Ru": [2.64, 2.64, 2.67, 2.68, 2.68, 2.71, 2.72, 2.72, 2.77, 2.79, 2.86]}, "next_atom_beyond_those_A": 3.66, "Voronoi_volume_A3": 15.4, "from_the_nearest_Ru_site_A": 0.12, "Bader_charge_e": 1.38}, "emptiest_Ru_site_before_it_was_emptied": {"neighbours_A": {"Ru": [2.64, 2.64, 2.64, 2.64, 2.64, 2.64, 2.7, 2.7, 2.7, 2.7, 2.7, 2.7]}, "next_atom_beyond_those_A": 3.78, "Voronoi_volume_A3": 13.5}, "nearest_atom_to_that_site_now_A": 2.59, "Ta_to_that_A": 2.59, "over_the_lowest_form_eV": {"r²SCAN": 0.07}}, {"form": "D", "Ta": {"neighbours_A": {"Ru": [2.67, 2.67, 2.67, 2.67, 2.68, 2.68, 2.73, 2.73, 2.74, 2.74, 2.76, 2.76]}, "next_atom_beyond_those_A": 3.77, "Voronoi_volume_A3": 14.0, "from_the_nearest_Ru_site_A": 0.0, "Bader_charge_e": 1.42}, "emptiest_Ru_site_before_it_was_emptied": {"neighbours_A": {"Ru": [2.64, 2.64, 2.64, 2.64, 2.64, 2.64, 2.7, 2.7, 2.7, 2.7, 2.7, 2.7]}, "next_atom_beyond_those_A": 3.78, "Voronoi_volume_A3": 13.5}, "nearest_atom_to_that_site_now_A": 2.61, "Ta_to_that_A": 5.41, "over_the_lowest_form_eV": {"r²SCAN": 0.09}}, {"form": "E", "Ta": {"neighbours_A": {"Ru": [2.67, 2.67, 2.68, 2.68, 2.68, 2.68, 2.73, 2.73, 2.74, 2.74, 2.75, 2.75]}, "next_atom_beyond_those_A": 3.77, "Voronoi_volume_A3": 14.0, "from_the_nearest_Ru_site_A": 0.0, "Bader_charge_e": 1.4}, "emptiest_Ru_site_before_it_was_emptied": {"neighbours_A": {"Ru": [2.64, 2.64, 2.64, 2.64, 2.64, 2.64, 2.7, 2.7, 2.7, 2.7, 2.7, 2.7]}, "next_atom_beyond_those_A": 3.78, "Voronoi_volume_A3": 13.5}, "nearest_atom_to_that_site_now_A": 2.61, "Ta_to_that_A": 4.68, "over_the_lowest_form_eV": {"r²SCAN": 0.14}}], "lowest_form_over_the_lowest_state_of_Ta_here_eV": {"r²SCAN": 2.72, "PBEsol": 2.93, "RPBE": 2.57}, "main_hops": [{"hop": 1, "between_forms": ["C", "C"], "atoms_that_move_A": [["Ta", 2.47]], "Ta_at_the_top": {"neighbours_A": {"Ru": [2.44, 2.48, 2.48, 2.52, 2.89, 2.89, 2.89, 2.89]}, "next_atom_beyond_those_A": 3.5, "Voronoi_volume_A3": 17.3, "Bader_charge_e": 1.38}, "top_over_its_two_ends_eV": {"r²SCAN": [1.54, 1.54]}, "top_over_the_lowest_form_eV": {"r²SCAN": 1.62}}, {"hop": 2, "between_forms": ["one that isn't listed", "C"], "atoms_that_move_A": [["Ru", 2.66]], "Ru_at_the_top": {"neighbours_A": {"Ru": [2.4, 2.45, 2.45, 2.54, 2.8, 2.8, 2.86, 2.86]}, "next_atom_beyond_those_A": 3.42, "Voronoi_volume_A3": 16.8, "Bader_charge_e": 0.07}, "top_over_the_lowest_form_eV": {"r²SCAN": 2.32}}, {"hop": 3, "between_forms": ["E", "C"], "atoms_that_move_A": [["Ru", 2.64]], "Ru_at_the_top": {"neighbours_A": {"Ru": [2.39, 2.44, 2.44, 2.55, 2.81, 2.81, 2.82, 2.82]}, "next_atom_beyond_those_A": 3.47, "Voronoi_volume_A3": 16.7, "Bader_charge_e": 0.07}, "top_over_its_two_ends_eV": {"r²SCAN": [2.24, 2.3]}, "top_over_the_lowest_form_eV": {"r²SCAN": 2.37}}], "lowest_route_in_any_direction": {"hops_in_a_repeat": 6, "repeat_A": 2.7, "highest_hop": 3, "migration_barrier_eV": {"r²SCAN": 2.37, "PBEsol": 2.44, "RPBE": 2.18}}}, {"defect": "Ta as an interstitial, or on a site beside an interstitial Ru atom", "not_calculated": "The learned potential put this defect's forms, and any routes that it found, over 1 eV above another's."}], "at_the_interface": [{"defect": "Ta on a site", "searched": {"PET-MAD": {"starts": 42, "forms": 26}, "r²SCAN": {"forms": 1}}, "forms": [{"form": "A", "Ta": {"height_A": -0.19, "neighbours_A": {"O": [2.07, 2.15, 2.16]}, "next_atom_beyond_those_A": 2.66, "Voronoi_volume_A3": 13.2, "from_the_nearest_Ru_site_A": 0.7, "Bader_charge_e": 1.97}, "host_atoms_well_off_their_sites": 1, "over_the_lowest_form_eV": {"r²SCAN": 0.0}}]}, {"defect": "Ta in place of Ru, with one Ru vacancy", "searched": {"PET-MAD": {"starts": 292, "forms": 339, "paths": 595}, "r²SCAN": {"forms": 93, "paths": 30, "further_tops_looked_at": 38}}, "forms": [{"form": "A", "Ta": {"height_A": -0.38, "neighbours_A": {"O": [1.94, 1.99]}, "next_atom_beyond_those_A": 2.72, "Voronoi_volume_A3": 13.9, "from_the_nearest_Ru_site_A": 0.33, "Bader_charge_e": 1.9}, "emptiest_Ru_site_before_it_was_emptied": {"height_A": -0.76, "neighbours_A": {"O": [2.07, 2.13]}, "next_atom_beyond_those_A": 2.55, "Voronoi_volume_A3": 12.5}, "nearest_atom_to_that_site_now_A": 2.05, "Ta_to_that_A": 2.84, "host_atoms_well_off_their_sites": 2, "over_the_lowest_form_eV": {"r²SCAN": 0.0}}, {"form": "B", "Ta": {"height_A": -0.44, "neighbours_A": {"O": [1.96, 2.02]}, "next_atom_beyond_those_A": 2.66, "Voronoi_volume_A3": 13.9, "from_the_nearest_Ru_site_A": 0.38, "Bader_charge_e": 1.87}, "emptiest_Ru_site_before_it_was_emptied": {"height_A": -0.76, "neighbours_A": {"O": [2.07, 2.13]}, "next_atom_beyond_those_A": 2.55, "Voronoi_volume_A3": 12.5}, "nearest_atom_to_that_site_now_A": 1.8, "Ta_to_that_A": 2.45, "over_the_lowest_form_eV": {"r²SCAN": 0.08}}, {"form": "C", "Ta": {"height_A": -0.17, "neighbours_A": {"O": [2.06, 2.12, 2.14]}, "next_atom_beyond_those_A": 2.57, "Voronoi_volume_A3": 13.9, "from_the_nearest_Ru_site_A": 0.74, "Bader_charge_e": 1.97}, "emptiest_Ru_site_before_it_was_emptied": {"height_A": -0.65, "neighbours_A": {"O": [2.22, 2.22]}, "next_atom_beyond_those_A": 2.55, "Voronoi_volume_A3": 13.4}, "nearest_atom_to_that_site_now_A": 2.3, "Ta_to_that_A": 3.12, "host_atoms_well_off_their_sites": 1, "over_the_lowest_form_eV": {"r²SCAN": 1.04}}, {"form": "D", "Ta": {"height_A": -0.38, "neighbours_A": {"O": [2.04, 2.07]}, "next_atom_beyond_those_A": 2.63, "Voronoi_volume_A3": 14.9, "from_the_nearest_Ru_site_A": 0.3, "Bader_charge_e": 1.8}, "emptiest_Ru_site_before_it_was_emptied": {"height_A": -0.86, "neighbours_A": {"Ru": [2.54, 2.55, 2.56, 2.63, 2.64, 2.66, 2.71, 2.76, 2.8], "O": [2.71, 3.05]}, "next_atom_beyond_those_A": 3.2, "Voronoi_volume_A3": 15.0}, "nearest_atom_to_that_site_now_A": 2.52, "Ta_to_that_A": 2.96, "over_the_lowest_form_eV": {"r²SCAN": 1.04}}, {"form": "E", "Ta": {"height_A": -0.45, "neighbours_A": {"O": [1.98, 2.09]}, "next_atom_beyond_those_A": 2.73, "Voronoi_volume_A3": 13.9, "from_the_nearest_Ru_site_A": 0.41, "Bader_charge_e": 1.83}, "emptiest_Ru_site_before_it_was_emptied": {"height_A": -0.81, "neighbours_A": {"O": [2.13]}, "next_atom_beyond_those_A": 2.56, "Voronoi_volume_A3": 13.9}, "nearest_atom_to_that_site_now_A": 1.92, "Ta_to_that_A": 2.69, "over_the_lowest_form_eV": {"r²SCAN": 1.32}}, {"form": "F", "Ta": {"height_A": -0.43, "neighbours_A": {"O": [1.97, 2.14]}, "next_atom_beyond_those_A": 2.65, "Voronoi_volume_A3": 15.1, "from_the_nearest_Ru_site_A": 0.46, "Bader_charge_e": 1.75}, "emptiest_Ru_site_before_it_was_emptied": {"height_A": -0.77, "neighbours_A": {"O": [2.22, 2.49], "Ru": [2.59, 2.59, 2.6, 2.62, 2.64, 2.64, 2.71, 2.8, 2.81]}, "next_atom_beyond_those_A": 3.45, "Voronoi_volume_A3": 13.7}, "nearest_atom_to_that_site_now_A": 2.44, "Ta_to_that_A": 2.98, "host_atoms_well_off_their_sites": 1, "over_the_lowest_form_eV": {"r²SCAN": 1.44}}], "main_hops": [{"hop": 1, "between_forms": ["D", "C"], "atoms_that_move_A": [["Ta", 3.21]], "Ta_at_the_top": {"height_A": -0.48, "neighbours_A": {"O": [1.96]}, "next_atom_beyond_those_A": 2.5, "Voronoi_volume_A3": 15.9, "Bader_charge_e": 1.86}, "top_over_its_two_ends_eV": {"r²SCAN": [2.13]}, "top_over_the_lowest_form_eV": {"r²SCAN": 3.17}}, {"hop": 2, "between_forms": ["E", "F"], "atoms_that_move_A": [["Ru", 2.88], ["O", 1.03]], "Ru_at_the_top": {"height_A": -0.66, "neighbours_A": {"O": [2.19, 2.57], "Ru": [2.39, 2.42], "Ta": [2.6]}, "next_atom_beyond_those_A": 2.99, "Voronoi_volume_A3": 17.7, "Bader_charge_e": 0.25, "moment_muB": 0.96}, "top_over_its_two_ends_eV": {"r²SCAN": [2.01, 1.89]}, "top_over_the_lowest_form_eV": {"r²SCAN": 3.33}}], "lowest_route_along_[2-1-10]": {"highest_hop": 2, "migration_barrier_eV": {"r²SCAN": 3.33, "PBEsol": 3.47, "RPBE": 3.06}}, "lowest_route_along_[01-10]": {"highest_hop": 2, "migration_barrier_eV": {"r²SCAN": 3.33, "PBEsol": 3.47, "RPBE": 3.06}}}, {"defect": "Ta as an interstitial, or on a site beside an interstitial Ru atom", "searched": {"PET-MAD": {"starts": 307, "forms": 155, "paths": 1148}, "r²SCAN": {"forms": 11, "paths": 5, "further_tops_looked_at": 35}}, "forms": [{"form": "A", "Ta": {"height_A": 1.37, "neighbours_A": {"O": [1.91, 1.97, 2.05]}, "next_atom_beyond_those_A": 2.27, "Voronoi_volume_A3": 11.0, "from_the_nearest_Ru_site_A": 2.58, "Bader_charge_e": 2.29}, "host_atoms_well_off_their_sites": 7, "over_the_lowest_form_eV": {"r²SCAN": 0.0}}, {"form": "B", "Ta": {"height_A": 1.06, "neighbours_A": {"O": [1.97, 1.97, 2.07, 2.26, 2.29]}, "next_atom_beyond_those_A": 2.51, "Voronoi_volume_A3": 9.8, "from_the_nearest_Ru_site_A": 2.25, "Bader_charge_e": 2.26}, "host_atoms_well_off_their_sites": 5, "over_the_lowest_form_eV": {"r²SCAN": 1.66}}, {"form": "C", "Ta": {"height_A": 1.09, "neighbours_A": {"O": [1.94, 1.95]}, "next_atom_beyond_those_A": 2.4, "Voronoi_volume_A3": 12.4, "from_the_nearest_Ru_site_A": 2.31, "Bader_charge_e": 2.0}, "host_atoms_well_off_their_sites": 1, "over_the_lowest_form_eV": {"r²SCAN": 1.79}}], "lowest_form_over_the_lowest_state_of_Ta_here_eV": {"r²SCAN": 0.0, "PBEsol": 0.3, "RPBE": 0.32}, "main_hops": [{"hop": 1, "between_forms": ["B", "C"], "atoms_that_move_A": [["Ta", 3.31], ["O", 1.07], ["O", 0.94], ["O", 0.93], ["O", 0.9], ["O", 0.87], ["O", 0.82]], "Ta_at_the_top": {"height_A": 1.2, "neighbours_A": {"O": [1.85, 1.96, 2.24], "Ru": [2.29]}, "next_atom_beyond_those_A": 2.75, "Voronoi_volume_A3": 13.7, "Bader_charge_e": 2.08}, "top_over_its_two_ends_eV": {"r²SCAN": [1.31, 1.18]}}], "lowest_route_along_[2-1-10]": {"hops_in_a_repeat": 5, "repeat_A": {"[2-1-10]": 9.46, "[01-10]": 2.34}, "highest_hop": 1, "migration_barrier_eV": {"PBEsol": 2.86, "RPBE": 2.52}}, "lowest_route_along_[01-10]": {"hops_in_a_repeat": 5, "repeat_A": {"[2-1-10]": 9.46, "[01-10]": 2.34}, "highest_hop": 1, "migration_barrier_eV": {"PBEsol": 2.86, "RPBE": 2.52}}}], "result": {"in the perfect crystal": {"carried_in_r²SCAN_by": "Ta in place of Ru, with one Ru vacancy", "activation_energy_eV": {"r²SCAN": 5.1, "PBEsol": 5.36, "RPBE": 4.75}}, "along [2-1-10]": {"carried_in_r²SCAN_by": "Ta as an interstitial, or on a site beside an interstitial Ru atom", "activation_energy_eV": {"PBEsol": 3.17, "RPBE": 2.85}}, "along [01-10]": {"carried_in_r²SCAN_by": "Ta as an interstitial, or on a site beside an interstitial Ru atom", "activation_energy_eV": {"PBEsol": 3.17, "RPBE": 2.85}}, "easiest_top_over_the_lowest_state_in_the_perfect_crystal_eV": {"r²SCAN": 0.74, "PBEsol": 0.99, "RPBE": 0.98}, "easiest_direction_less_the_perfect_crystal_eV": {"PBEsol": -2.19, "RPBE": -1.9}, "with_the_segregation_energy_counted": {"about": "That difference plus the segregation energy is the change in the activation energy of the flux of Ta, while it's dilute and in equilibrium with the perfect crystal. A strongly bound one soon fills its sites, and then gains less.", "easiest_direction_less_the_perfect_crystal_eV": {"r²SCAN": -4.36, "PBEsol": -4.37, "RPBE": -3.77}, "agreement": "The methods agree on the sign. In r²SCAN, PBEsol and RPBE that flux has a lower activation energy along the interface. They span 0.60 eV, or 14% of the largest."}, "log10_rates": {"about": "The common logarithm of (kT/h) exp(−E/kT), per second, with that activation energy as E. The prefactor is assumed, and entropies and correlation are left out, so it may be off by a few powers of ten.", "at_100_C": {"easiest direction": {"r²SCAN": -27.2, "PBEsol": -29.9, "RPBE": -25.6, "spread": 4.3}, "perfect crystal": {"r²SCAN": -56.0, "PBEsol": -59.5, "RPBE": -51.3, "spread": 8.2}}, "at_400_C": {"easiest direction": {"r²SCAN": -9.1, "PBEsol": -10.6, "RPBE": -8.2, "spread": 2.4}, "perfect crystal": {"r²SCAN": -25.0, "PBEsol": -27.0, "RPBE": -22.4, "spread": 4.6}}}}, "structures": {"of": "Ta as an interstitial, or on a site beside an interstitial Ru atom, at the interface, relaxed in r²SCAN", "cell_A": [[9.4652, 2.342, 0.0], [-6.7608, 7.0261, 0.0], [0.3336, -0.0335, 25.4261]], "interface_at_z_A": 12.71, "symbols": "Si Si Si Si O O O O O O O O Ru Ru Ru Ru Ru Ru Ru Ru Ru Ru Ru Ru Ru O O O O O O O O Si Si Si Si O O O O O O O O Si Si Si Si O O O O O O O O Si Si Si Si O O O O O O O O Si Si Si Si O O O O O O O O Ru Ru Ru Ru Ru Ru Ru Ru Ru Ru Ru Ru Ru Ru Ru Ru Ru Ru Ru Ru Ru Ru Ru Ru Ru Ru Ru Ru Ru Ru Ru Ru Ru Ru Ru Ru Ru Ru Ru Ru Ru Ru Ru Ru Ru Ru Ru Ru Ru Ru Ru Ru Ru Ru Ru Ru Ru Ru Ru Ru Ru Ru Ru Ru Ru Ru Ru Ru Ru Ru Ru Ru Ru Ru Ru Ru Ru Ru Ta", "lowest_form_A": [[6.59, 3.06, 21.91], [3.56, 6.03, 21.89], [2.09, 1.33, 21.9], [-1.09, 5.08, 21.99], [6.25, 1.89, 23.03], [3.45, 4.64, 22.68], [-4.71, 7.05, 22.89], [-0.81, 3.86, 23.06], [-1.66, 6.23, 23.01], [1.81, 2.61, 22.83], [3.22, 7.2, 22.99], [6.55, 4.45, 22.73], [-5.98, 7.07, 24.67], [-0.62, 2.4, 24.72], [-1.95, 4.68, 24.68], [-3.4, 7.06, 24.59], [2.08, 2.41, 24.73], [0.69, 4.68, 24.7], [-0.6, 7.06, 24.65], [4.86, 2.37, 24.68], [3.46, 4.68, 24.66], [2.1, 7.04, 24.68], [7.45, 2.32, 24.74], [6.18, 4.69, 24.66], [4.69, 7.06, 24.67], [-2.33, 7.23, 13.71], [1.42, 4.54, 13.64], [10.12, 2.8, 13.94], [-3.18, 3.53, 13.57], [0.77, 7.11, 14.02], [3.36, 2.6, 13.62], [-5.02, 5.15, 14.24], [-0.9, 2.62, 13.92], [1.03, 5.64, 14.71], [4.11, 1.54, 14.58], [-3.82, 4.22, 14.85], [-0.32, 1.47, 14.79], [5.46, 2.28, 15.17], [2.41, 6.23, 15.48], [0.57, 1.9, 16.04], [-2.74, 5.1, 15.66], [-0.07, 5.18, 15.76], [3.18, 1.22, 15.88], [4.92, 5.55, 15.89], [8.11, 2.54, 15.27], [6.7, 2.39, 16.17], [3.48, 5.65, 16.61], [1.85, 1.21, 16.77], [-1.44, 4.95, 16.58], [0.06, 8.06, 17.03], [2.93, 4.22, 17.05], [-5.25, 6.7, 17.13], [-1.41, 3.48, 17.21], [-1.5, 6.06, 17.74], [1.94, 2.08, 18.12], [3.45, 6.68, 17.83], [6.64, 3.65, 17.18], [-0.76, 7.38, 18.27], [2.34, 3.61, 18.44], [-5.54, 5.77, 18.43], [-2.14, 2.41, 18.16], [4.86, 1.34, 18.83], [1.17, 4.57, 19.0], [2.73, 8.74, 19.29], [6.2, 5.49, 19.05], [0.35, 7.03, 19.38], [3.49, 3.52, 19.54], [-4.18, 5.58, 19.28], [-1.04, 1.73, 19.1], [1.14, 5.81, 20.08], [4.35, 2.26, 20.06], [-3.48, 4.37, 20.11], [-0.37, 0.69, 20.14], [5.64, 2.98, 20.65], [2.61, 6.19, 20.57], [0.97, 1.31, 20.74], [-2.06, 4.82, 20.73], [0.36, 5.43, 21.41], [3.53, 1.38, 21.13], [5.04, 6.3, 21.32], [8.07, 2.71, 21.33], [8.51, 3.18, 1.29], [-2.33, 3.19, 1.3], [-3.67, 5.55, 1.26], [1.75, 0.84, 1.28], [0.39, 3.19, 1.32], [-0.97, 5.55, 1.28], [-2.31, 7.87, 1.27], [3.1, 3.19, 1.3], [1.74, 5.53, 1.27], [0.39, 7.87, 1.32], [5.8, 3.21, 1.31], [4.45, 5.53, 1.27], [3.08, 7.88, 1.3], [-6.39, 7.12, 3.43], [-0.98, 2.42, 3.43], [-2.34, 4.77, 3.41], [-3.68, 7.11, 3.41], [1.74, 2.42, 3.42], [0.38, 4.78, 3.41], [-0.98, 7.11, 3.42], [4.43, 2.43, 3.42], [3.08, 4.77, 3.42], [1.73, 7.11, 3.44], [7.14, 2.44, 3.43], [5.78, 4.78, 3.42], [4.43, 7.11, 3.41], [8.48, 3.22, 5.57], [-2.34, 3.23, 5.56], [-3.7, 5.57, 5.56], [1.72, 0.88, 5.56], [0.36, 3.23, 5.56], [-0.99, 5.56, 5.56], [-2.34, 7.9, 5.55], [3.07, 3.22, 5.55], [1.71, 5.56, 5.56], [0.36, 7.9, 5.56], [5.77, 3.23, 5.56], [4.42, 5.57, 5.56], [3.07, 7.91, 5.56], [0.35, 0.12, 7.69], [-1.0, 2.45, 7.69], [-2.35, 4.81, 7.7], [-3.71, 7.14, 7.68], [1.7, 2.45, 7.69], [0.34, 4.8, 7.69], [-1.0, 7.14, 7.68], [4.41, 2.46, 7.68], [3.06, 4.81, 7.68], [1.7, 7.15, 7.7], [7.12, 2.46, 7.66], [5.75, 4.81, 7.68], [4.41, 7.14, 7.68], [8.44, 3.23, 9.83], [-2.37, 3.24, 9.81], [-3.73, 5.59, 9.84], [1.7, 0.89, 9.82], [0.33, 3.23, 9.82], [-1.02, 5.6, 9.84], [-2.36, 7.94, 9.82], [3.04, 3.27, 9.78], [1.68, 5.6, 9.8], [0.33, 7.95, 9.81], [5.77, 3.25, 9.79], [4.38, 5.6, 9.86], [3.04, 7.93, 9.83], [-6.43, 7.22, 11.89], [-1.02, 2.46, 11.87], [-2.41, 4.74, 11.85], [-3.65, 7.16, 11.85], [1.75, 2.48, 11.82], [0.37, 4.79, 11.82], [-1.09, 7.22, 11.9], [4.35, 2.54, 11.8], [2.96, 4.84, 11.86], [1.56, 7.16, 11.96], [7.06, 2.48, 11.84], [5.77, 4.84, 11.86], [4.38, 7.16, 11.9], [2.61, 8.01, 14.08]], "top_of_the_easiest_route_A": [[6.59, 3.06, 21.91], [3.56, 6.03, 21.89], [2.09, 1.33, 21.9], [-1.09, 5.08, 21.99], [6.25, 1.89, 23.03], [3.45, 4.64, 22.68], [-4.71, 7.05, 22.89], [-0.81, 3.86, 23.06], [-1.66, 6.23, 23.01], [1.81, 2.61, 22.83], [3.22, 7.2, 22.99], [6.55, 4.45, 22.73], [-5.98, 7.07, 24.67], [-0.62, 2.4, 24.72], [-1.95, 4.68, 24.68], [-3.4, 7.06, 24.59], [2.08, 2.41, 24.73], [0.69, 4.68, 24.7], [-0.6, 7.06, 24.65], [4.86, 2.37, 24.68], [3.46, 4.68, 24.66], [2.1, 7.04, 24.68], [7.45, 2.32, 24.74], [6.18, 4.69, 24.66], [4.69, 7.06, 24.67], [-2.0, 7.73, 14.85], [1.62, 4.28, 13.6], [9.43, 2.21, 13.74], [-3.0, 3.41, 13.58], [1.38, 6.85, 14.06], [3.92, 2.96, 13.73], [-4.9, 5.12, 13.89], [-0.67, 2.39, 13.86], [1.44, 5.35, 14.77], [4.55, 2.31, 15.03], [-3.8, 4.27, 14.7], [-0.08, 1.16, 14.69], [6.04, 2.92, 15.28], [2.4, 5.44, 16.0], [1.39, 1.59, 15.26], [-2.71, 5.18, 15.53], [-0.16, 5.35, 15.33], [3.64, 2.35, 16.35], [4.99, 5.66, 15.84], [8.55, 3.04, 16.02], [7.06, 2.76, 16.53], [3.74, 5.85, 16.83], [2.16, 1.74, 16.65], [-1.4, 5.04, 16.44], [0.08, 8.28, 17.1], [3.66, 4.75, 18.0], [-4.64, 7.37, 17.45], [-1.28, 3.59, 17.11], [-1.32, 6.17, 17.59], [1.57, 2.92, 17.58], [3.66, 7.35, 17.41], [6.69, 3.79, 17.69], [-0.76, 7.52, 18.27], [2.38, 3.93, 18.55], [-5.42, 6.27, 18.34], [-2.05, 2.76, 18.28], [4.77, 1.34, 18.86], [1.18, 4.92, 18.98], [2.65, 9.2, 18.94], [6.23, 6.0, 18.88], [0.26, 7.25, 19.5], [3.02, 3.14, 19.78], [-4.39, 5.86, 19.53], [-1.0, 2.29, 19.41], [1.1, 6.04, 20.13], [4.26, 2.18, 20.16], [-3.57, 4.62, 20.14], [-0.41, 0.94, 20.08], [5.5, 3.03, 20.73], [2.6, 6.36, 20.61], [1.0, 1.31, 20.74], [-2.12, 4.97, 20.77], [0.35, 5.48, 21.43], [3.6, 1.23, 21.28], [5.04, 6.25, 21.29], [8.03, 2.75, 21.2], [8.52, 3.17, 1.29], [-2.33, 3.17, 1.3], [-3.67, 5.54, 1.26], [1.76, 0.83, 1.28], [0.39, 3.17, 1.32], [-0.97, 5.54, 1.28], [-2.31, 7.86, 1.27], [3.11, 3.18, 1.3], [1.74, 5.52, 1.27], [0.39, 7.86, 1.32], [5.8, 3.2, 1.31], [4.46, 5.52, 1.27], [3.08, 7.87, 1.3], [-6.38, 7.09, 3.42], [-0.97, 2.39, 3.43], [-2.33, 4.74, 3.4], [-3.67, 7.08, 3.41], [1.74, 2.4, 3.42], [0.39, 4.74, 3.41], [-0.97, 7.08, 3.42], [4.44, 2.39, 3.42], [3.09, 4.74, 3.42], [1.73, 7.07, 3.42], [7.15, 2.4, 3.43], [5.78, 4.75, 3.42], [4.44, 7.08, 3.41], [8.49, 3.17, 5.55], [-2.33, 3.17, 5.55], [-3.68, 5.51, 5.54], [1.73, 0.83, 5.55], [0.37, 3.17, 5.55], [-0.98, 5.51, 5.55], [-2.33, 7.85, 5.56], [3.08, 3.18, 5.55], [1.73, 5.51, 5.55], [0.38, 7.86, 5.55], [5.78, 3.17, 5.56], [4.43, 5.52, 5.55], [3.08, 7.86, 5.55], [0.37, 0.04, 7.69], [-0.99, 2.38, 7.69], [-2.35, 4.72, 7.68], [-3.71, 7.06, 7.67], [1.71, 2.38, 7.68], [0.38, 4.72, 7.67], [-0.99, 7.07, 7.68], [4.43, 2.41, 7.67], [3.07, 4.74, 7.7], [1.73, 7.07, 7.68], [7.13, 2.4, 7.68], [5.77, 4.73, 7.69], [4.42, 7.07, 7.69], [8.46, 3.16, 9.82], [-2.35, 3.15, 9.82], [-3.69, 5.5, 9.84], [0.35, 3.16, 9.81], [-1.0, 5.46, 9.75], [-2.4, 7.87, 9.73], [3.07, 3.18, 9.8], [1.7, 5.51, 9.82], [0.38, 7.87, 9.77], [5.78, 3.14, 9.83], [4.42, 5.51, 9.85], [3.07, 7.84, 9.82], [-6.44, 7.05, 11.84], [-0.96, 2.37, 11.89], [-2.35, 4.67, 11.92], [-3.69, 7.06, 11.85], [1.72, 2.41, 11.82], [0.39, 4.71, 11.87], [-1.08, 7.05, 11.68], [4.41, 2.41, 11.86], [3.01, 4.7, 11.85], [1.7, 7.07, 11.87], [7.08, 2.35, 11.9], [5.81, 4.75, 11.88], [4.42, 7.12, 11.89], [1.7, 0.82, 9.82], [6.2, 0.0, 13.91]]}, "notes_on_the_results": {"doubts": ["For Ta as an interstitial, or on a site beside an interstitial Ru atom, at the interface: in this narrow cell it can travel through its periodic image, by a closed row of displaced atoms or by leaving a part of itself behind, which is no lone defect's route. Such forms, and the hops whose proposed paths do so, were set aside, though one such form lies 0.16 eV lower in r²SCAN, at the relaxations' settings. ", "For Ta as an interstitial, or on a site beside an interstitial Ru atom, at the interface: the host can rebuild around it into a structure that is 0.33 eV lower in r²SCAN, at the relaxations' settings. That was set aside, so its forms here are only metastable, and a route through rebuilt ones might have a lower top.", "For Ta as an interstitial, or on a site beside an interstitial Ru atom, at the interface: its highest hop along [2-1-10] moves 7 atoms at once, by 8.8 Å in all, in a cell only 9.8 Å wide, so its barrier may depend on that width.", "For Ta as an interstitial, or on a site beside an interstitial Ru atom, at the interface: its highest hop along [01-10] moves 7 atoms at once, by 8.8 Å in all, in a cell only 9.8 Å wide, so its barrier may depend on that width."]}, "run_times": ["search for forms and paths on the learned potential PET-MAD, 53 runs (95 to 160 atoms): 2 to 5,301 s each on 8 vCPUs (AMD EPYC, Intel Xeon).", "search for forms and paths on the learned potential PET-MAD, 4 runs (158 to 160 atoms): 130 to 7,622 s each on 16 vCPUs (AMD EPYC, Intel Xeon).", "force constants on the learned potential PET-MAD, from which DFT's optimiser starts, 51 runs (158 to 160 atoms): 41 to 333 s each on 8 vCPUs (AMD EPYC, AMD EPYC 9755, Intel Xeon).", "r²SCAN relaxations of forms, paths and saddles in the DFT code, 65 runs (158 to 160 atoms): 18 to 749 s each on one H100.", "r²SCAN single point, with a search for lower electronic states, in the DFT code, 15 runs (96 to 160 atoms): 34 to 99 s each on one H100.", "PBEsol stresses of the perfect crystal, for its lattice, in the DFT code (2 atoms): 13 s on 16 vCPUs (AMD EPYC).", "PBEsol single point, with a search for lower electronic states, in the DFT code, 5 runs (158 to 160 atoms): 27 to 41 s each on one H100.", "RPBE stresses of the perfect crystal, for its lattice, in the DFT code (2 atoms): 13 s on 16 vCPUs (AMD EPYC).", "RPBE single point, with a search for lower electronic states, in the DFT code, 5 runs (158 to 160 atoms): 28 to 40 s each on one H100.", "PBEsol single point, with a search for lower electronic states, in the DFT code (159 atoms): 32 s on one H200.", "RPBE single point, with a search for lower electronic states, in the DFT code (159 atoms): 28 s on one H200.", "r²SCAN relaxations of forms, paths and saddles in the DFT code, 10 runs (95 to 96 atoms): 358 to 2,198 s each on 8 vCPUs (AMD EPYC 9755).", "PBEsol single point, with a search for lower electronic states, in the DFT code, 6 runs (95 to 96 atoms): 311 to 731 s each on 8 vCPUs (AMD EPYC, AMD EPYC 9755).", "RPBE single point, with a search for lower electronic states, in the DFT code, 6 runs (95 to 96 atoms): 413 to 713 s each on 8 vCPUs (AMD EPYC, AMD EPYC 9755, Intel Xeon).", "r²SCAN single point, with a search for lower electronic states, in the DFT code, 8 runs (95 atoms): 868 to 1,542 s each on 8 vCPUs (AMD EPYC, AMD EPYC 9755, Intel Xeon).", "r²SCAN single point, with a search for lower electronic states, in the DFT code (96 atoms): 357 s on 16 vCPUs (AMD EPYC)."]}